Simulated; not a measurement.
{"formula": "Ti6Ir7Ga16", "space_group": "Fm-3m", "property": "core-level shift in X-ray photoemission", "of": {"line": "Ir 4f", "reference": "iridium, in space group 225"}, "method": {"name": "r²SCAN without spin–orbit coupling, with a core electron lifted to the Fermi level on one atom in a supercell of 29 atoms, and the valence electrons relaxed (ΔSCF). Our own script subtracts the reference crystal's result", "program": "VASP 6.6.1", "known_error": "In our tests on 43 lines of metals it missed the measured shifts by 0.3 eV on average, and Pd's and Pt's in intermetallics were about 0.6 too high."}, "notes": ["The sites of Ir are numbered as the structure lists them, and a value without a site is the mean over its atoms.", "A positive shift is a higher binding energy than the reference's. The initial-state part is from the level's depth in the ground state, and the screening part is positive where the hole is screened less well than in the reference. Satellites, vibrations and surfaces are left out.", "The level's depth is from the crystal's own cell, and the screening part from two runs of the supercell with the same settings, with the hole and without. There the hole's atom is a species of its own, and the others may have softer PAW files.", "The reference was calculated at its measured structure."], "structure": {"cell": {"a": 12.125}, "sites": [["Ti", "24e", 0.3164, 0, 0], ["Ir", "4a", 0, 0, 0], ["Ir", "24d", 0, 0.25, 0.25], ["Ga", "32f", 0.1224, 0.1224, 0.1224], ["Ga", "32f", 0.3491, 0.3491, 0.3491]], "relaxed_in": "r²SCAN", "starting_structure": "a calculated one from the Materials Project"}, "values": {"binding_energy_from_the_fermi_level_eV": 59.99, "binding_energy_shift_eV": -0.81, "initial_state_part_eV": -1.15, "screening_part_eV": 0.33, "binding_energy_from_the_fermi_level_by_site_eV": {"Ir1": 59.77, "Ir2": 60.02}, "binding_energy_shift_by_site_eV": {"Ir1": -1.02, "Ir2": -0.78}, "initial_state_part_by_site_eV": {"Ir1": -1.41, "Ir2": -1.1}, "screening_part_by_site_eV": {"Ir1": 0.38, "Ir2": 0.33}, "counted_from": "the Fermi level", "reference_counted_from": "the Fermi level"}, "ground_state": {"method": "r²SCAN", "program": "our DFT code", "energy_above_hull_meV_per_atom": 74, "magnetic_order": "none"}, "run_times": {"this_property": ["VASP, r²SCAN ground state with its core levels, 2 runs: 13 s (1 atom, 24×24×24 k-mesh) and 66 min (29 atoms, 6×6×6 k-mesh) on 16 vCPUs (AMD EPYC).", "VASP, r²SCAN ΔSCF core-level binding energy from a ground state and a core-hole run, 3 runs (4×4×4 k-mesh): from 3.6 min to 9.4 min (both of those: 29 atoms) on 16 vCPUs, summing to 17 min.", "Together these used 22 vCPU-hours.", "Its runs, timed or not, include those on its reference."]}}